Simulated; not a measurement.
{"formula": "Ca4UN4", "space_group": "C2/m", "property": "relaxed structure and formation energy", "method": {"name": "r²SCAN", "program": "dft", "known_error": "On compounds of Pa to Cm in our tests, with or without rVV10, it missed over 50 measured formation enthalpies by 0.07 to 0.08 eV per atom and 147 volumes by 2.2% on average. Its competing phases and elements may have used any of our builds. Put on one zero, their energies agreed within 0.13 meV per atom in nine of ten, but about one magnetic run in fifty ended in another state."}, "notes": ["A learned potential took the relaxation's first steps, and DFT finished it. No distortion of lower symmetry was looked for, except any that an order of spins or orbitals brings, so the crystal may be unstable against one.", "The values with spin–orbit coupling rest on a further run, with no atom moved and the spins started along c. All the others leave it out. With Pa to Cm we haven't tested the coupling's effect on the formation energy against measurement, and it can differ much between functionals and between programs.", "The hull is built from a list of measured and predicted phases of these elements, in the same method. Most of those were relaxed by a learned potential and then loosely by DFT, which in a few left the potential's cell as it was.", "In our tests the cohesive energies of Th to Cm missed by up to 1 eV per atom.", "A label such as Ca1 counts that element's sites, in the structure's order.", "The formation energy is relative to fcc Ca, α-U and N₂ molecules.", "Our list of phases has no other structure of this formula, so none was compared.", "A partly filled 5f shell has several states in r²SCAN, and a calculation can end in one that is up to 0.1 eV per atom above the lowest, with another gap and another ranking of the magnetic orders. In our tests against measurement, r²SCAN bound U₂N₃ too strongly, by 0.12 to 0.15 eV per atom, though it had UN's formation energy right.", "The moments on uranium are the spins alone, without the orbital moment, which opposes the spin and is usually as large or larger. The real moments on uranium, and their order, may be quite different, or they may vanish.", "Uranium has no stable isotope, so this crystal is radioactive.", "r²SCAN can choose the wrong magnetic order, or give one to a crystal that really has none."], "caution": "Some of these results are doubtful; see the notes after them.", "values": {"formation_energy_eV_per_atom": -1.329, "energy_above_hull_meV_per_atom": 26, "cohesive_energy_eV_per_atom": 4.99, "band_gap_eV": 0.39, "gap_is_direct": false, "least_direct_gap_eV": 0.41, "density_g_per_cm3": 4.91, "volume_Å3_per_atom": 17.07, "magnetic_order": "antiferromagnetic", "kind_of_order_is_decided_in_this_method": true, "net_moment_μB_per_formula_unit": 0.0, "formation_energy_with_spin_orbit_eV_per_atom": -1.346, "band_gap_with_spin_orbit_eV": 0.31, "dimensions_of_bonding": 3, "is_polar": false, "nearest_neighbours_Å": {"U–N": 2.27, "Ca–N": 2.4}, "neighbours": {"Ca1": "5 N (1 at 2.42, 2 at 2.49 and 2 at 2.68 Å) [CaN₅ square pyramid]", "Ca2": "4 N (2 at 2.40, 1 at 2.44 and 1 at 2.61 Å) [CaN₄, with angles of 85, 96, 99 and 175°]", "U": "6 N (2 at 2.27 and 4 at 2.33 Å) [UN₆ octahedron, angles 81 to 99°]", "N1": "1 U at 2.27 Å and 5 Ca (2 at 2.40, 2 at 2.49 and 1 at 2.61 Å)", "N2": "2 U at 2.33 Å and 4 Ca (1 at 2.42, 1 at 2.44 and 2 at 2.68 Å)"}, "shortest_distances_of_other_pairs_Å": {"Ca–Ca": 3.27, "Ca–U": 3.41, "U–U": 3.55}, "lowest_mixture_of_other_formulas": [{"formula": "Ca2UN3", "space_group": "Fddd", "share_of_atoms": 0.667, "formation_energy_eV_per_atom": -1.584, "structure_is_by_analogy": true}, {"formula": "Ca2N", "space_group": "R-3m", "share_of_atoms": 0.333, "formation_energy_eV_per_atom": -0.897, "structure_is_from": "the Materials Project"}], "energy_above_that_mixture_meV_per_atom": 26}, "structure": {"cell": {"a": 11.684, "b": 3.551, "c": 8.6, "beta": 120.56}, "sites": [["Ca", "4i", 0.2043, 0, 0.81], ["Ca", "4i", 0.3856, 0, 0.6093], ["U", "2a", 0, 0, 0], ["N", "4i", 0.1884, 0, 0.2761], ["N", "4i", 0.4169, 0, 0.0892]], "relaxed_in": "r²SCAN", "before_relaxation": {"source": "a calculated one from the Alexandria database", "space_group": "C2/m", "cell": {"a": 11.75, "b": 3.562, "c": 8.678, "beta": 120.8}, "sites": [["Ca", "4i", 0.2033, 0, 0.8055], ["Ca", "4i", 0.3906, 0, 0.6092], ["U", "2a", 0, 0, 0], ["N", "4i", 0.1789, 0, 0.2654], ["N", "4i", 0.4172, 0, 0.0821]]}}, "notes_on_the_results": {"notes": ["Through its 5 N, Ca1 shares edges with 5 Ca and 3 U, and corners with 7 Ca (Ca–N–Ca 91 to 172°) and 2 U. Through its 4 N, Ca2 shares edges with 3 Ca and 2 U, and corners with 9 Ca (Ca–N–Ca 91 to 172°) and 1 U. Through its 6 N, U shares edges with 10 Ca and 2 U, and corners with 6 Ca.", "The relaxed crystal is itself among the listed phases, one from Alexandria.", "Its gap is called direct or indirect in the zone of the magnetic cell, which is 4 times as large as the crystal's primitive cell and folds its bands. r²SCAN puts the filled 5f levels of uranium too high and the empty ones too low, so the real gap may be much wider than r²SCAN's.", "Spin–orbit coupling changes the gap by at most a third, and on average narrows the direct gaps by under a third of the least one, so the bands are taken not to be inverted by it. Its band edges weren't searched for again with spin–orbit coupling, so its gap with that may be too wide."]}, "run_times": {"relaxation_and_ground_state": ["The learned potential PET-OMat, first guess at the structure, which DFT may not use (9 atoms): 15 s on 4 vCPUs (AMD EPYC).", "r²SCAN single point, 3 runs (9 atoms): from 7 s (300 k-points, light settings) to 20 s (81 k-points, spin-polarised) on 4 vCPUs, summing to 41 s.", "r²SCAN single point, 17 runs (spin-polarised): from 7 s (9 atoms, 300 k-points, light settings) to 2.5 min (36 atoms, 72 k-points) on 16 vCPUs, summing to 12 min.", "r²SCAN relaxation, 8 runs (spin-polarised): from 50 s (9 atoms, 288 k-points, 8 steps) to 25 min (36 atoms, 72 k-points, 13 steps) on 16 vCPUs, summing to 69 min.", "r²SCAN relaxation, 2 runs (18 atoms, 140 k-points, spin-polarised, 6 steps): 3.5 to 6.5 min each on 32 vCPUs (AMD EPYC).", "r²SCAN single point, 3 runs (18 atoms, 280 k-points, spin-polarised): 3.0 to 6.0 min each on 16 vCPUs, summing to 12 min.", "r²SCAN single point with band energies, 3 runs (36 atoms, spin-polarised): from 69 s (24 k-points, bands at 14 k-points) to 4.1 min (72 k-points, bands at 129 k-points) on 16 vCPUs, summing to 6.5 min.", "r²SCAN+SOC single point with band energies (36 atoms, 24 k-points, bands at 14 k-points): 3.0 min on 16 vCPUs (Intel Xeon).", "Together these used 33 vCPU-hours."]}}